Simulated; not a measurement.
{"formula": "Ba2AgInO4", "space_group": "P4/mmm", "property": "orbital make-up of the electronic states", "method": {"name": "r²SCAN, with Löwdin's projections of the states", "program": "our DFT code", "known_error": "In our tests on 61 crystals, our DFT code and VASP agreed within 0.05 eV on a centre and 1 point on a share nine times in ten, but another choice of orbitals often changes a share by 10 to 60% of itself, and typically moves a centre by 0.1 eV, or by 0.3 for an early metal's d and 0.7 for a metal's p."}, "notes": ["Our DFT code projects the states on free atoms' orbitals, made orthogonal by Löwdin's method, and our own script averages over energy, so counts and shares are approximate.", "A shell's centre is the mean energy of the middle 80% of its filled states, over all its element's atoms, and its marks are the means around their 10% and 90% points. Its count includes its share of the bonds, so a formally empty shell has one too.", "What a shell has below the lowest energy that is counted, as in the 2s bands of N, O and F, is left out, so its count can be short.", "Energies are from the valence-band top, and states are counted down to −12 eV, or −17 for Ba 5p and In 5s. A shell may have gaps between its marks, so its centre is a mean and needn't be a level. Weight in a distant band can pull a mark far out, and the centre too.", "The shares of the highest filled and the lowest empty state are means over any states that are degenerate with them. Those within 0.3 eV can differ, since a flatter band nearby can outweigh that state.", "The empty d shell of Ba is projected on for the shares, and not for the counts.", "The d shell of Ba is wide enough to take in part of the neighbours' states, so its weight in the filled states can be too high.", "These states are calculated without spin–orbit coupling, which would split Ba 5p and In 5p.", "The remaining notes are on the crystal's structure and ground state.", "r²SCAN puts Cu's and Ag's filled d levels too high, so such a compound's gap is typically 0.8 to 1.5 eV too narrow, and can close."], "caution": "Some of these results are doubtful; see the notes after them.", "values": {"filled_shells": {"Ag 4d": {"electrons_per_atom": 9.6, "centre_eV": -3.61, "lower_mark_eV": -4.5, "upper_mark_eV": -1.6}, "Ba 5p": {"electrons_per_atom": 5.9, "centre_eV": -11.56, "lower_mark_eV": -11.9, "upper_mark_eV": -11.2}, "In 5s": {"electrons_per_atom": 0.5, "centre_eV": -5.58, "lower_mark_eV": -7.1, "upper_mark_eV": -3.4}, "In 5p": {"electrons_per_atom": 0.7, "centre_eV": -3.58, "lower_mark_eV": -7.3, "upper_mark_eV": -1.8}, "O 2p": {"electrons_per_atom": 5.2, "centre_eV": -1.98, "lower_mark_eV": -4.6, "upper_mark_eV": -0.7}}, "shares_within_0.3_eV_of_the_valence_band_top_percent": {"O 2p": 89, "Ag 4d": 2, "the rest": 8}, "shares_within_0.3_eV_of_the_conduction_band_bottom_percent": {"In 5s": 16, "Ag 4d": 13, "O 2p": 12, "Ba 5d": 4, "the rest": 55}, "shares_of_the_highest_filled_state_percent": {"O 2p": 91, "the rest": 9}, "shares_of_the_lowest_empty_state_percent": {"In 5s": 19, "Ag 4d": 13, "O 2p": 6, "Ba 5d": 2, "the rest": 59}}, "structure": {"cell": {"a": 4.161, "c": 8.592}, "sites": [["Ag", "1a", 0, 0, 0], ["Ba", "2h", 0.5, 0.5, 0.2795], ["In", "1b", 0, 0, 0.5], ["O", "2e", 0, 0.5, 0.5], ["O", "2g", 0, 0, 0.2347]], "relaxed_in": "r²SCAN", "starting_structure": "a calculated one, made by putting other elements into a structure from the Materials Project or the Crystallography Open Database and relaxing it with the learned potential PET-OMat"}, "ground_state": {"method": "r²SCAN", "program": "our DFT code", "energy_above_hull_meV_per_atom": 14, "magnetic_order": "none"}, "notes_on_the_results": {"notes": ["The highest energy at which Ba 5p holds most of the states is −11.23 eV, and the next band begins 4.20 eV above that.", "The rest of the states lies in shells that aren't named, such as most elements' outer s, or in no orbital, as between the atoms. At the conduction-band bottom it is so large that the named shells are a poor description. Most metals' empty p shells aren't projected on, so their neighbours' counts and shares take in part of that weight."]}, "run_times": {"this_property": ["Our DFT code, r²SCAN single point with density of states, 2 runs (8 atoms, 108 k-points, 1,183-point k-mesh for the density of states): 7 to 8 s each on 16 vCPUs (AMD EPYC).", "Of these, the runs added for the analysis of the shells (methods run: r²SCAN) used 1.9 vCPU-minutes.", "Of these, the runs added for the analysis of the band edges (methods run: r²SCAN) used 2.1 vCPU-minutes.", "A calculation may also rest on runs that weren't added for it."]}}